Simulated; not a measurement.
{"series": "Adsorption of the hydrides of group 15 on bare α-Al₂O₃(0001), beyond DFT", "what_changes": "the element", "about": "These values are gathered from the members' own records, and the series may have further members that aren't given here. A pair of members is compared in the methods that have both. The methods disagree on it if two put it in opposite orders, each by more than any stated margin, and it's otherwise too close to tell if one is within that margin. Signs are counted likewise. A percentage is null where the mean size is within the margin. Agreement between methods doesn't show that they're right.", "quantities": [{"quantity": "adsorption energy, in eV", "methods_and_checks": ["Plane-wave PAW DFT, with one adsorbate in a periodic slab's cell. A learned potential proposed the poses, r²SCAN+rVV10 relaxed the best, and the other functionals took its lowest structure, which they relaxed again on metals and left as it was elsewhere, so another form may be lower in them. Each value is for the lowest structure found in which the adsorbate stays whole, counted from the clean slab and the free adsorbate, and is negative for binding. A member that reacted in every start, or in effect in its lowest structure, is missing. Reactions weren't searched for and no barrier was calculated, so a member with no remark on a lower product may be only metastable too. Members can also differ in their cell, as each one's coverage shows, and unlike surfaces in their slab's thickness and in how fully they're ended. The methods beyond DFT are single points on r²SCAN+rVV10's structures. The RPA takes the whole slab and PBEsol's orbitals, and rSE adds renormalised single excitations. A CCSD(T)-corrected value is RPA+rSE's on the slab, or failing that r²SCAN+rVV10's, plus CCSD(T)'s difference from it on a capped cluster."], "members": [{"member": "NH3", "note": "0.7 per nm²; N bonded to the surface's Al at 1.97 Å; in RPA+rSE its class passed our check against measurements", "RPA+rSE": -1.77, "RPA": -1.71, "r²SCAN+rVV10": -1.83, "rev-vdW-DF2": -1.68, "RPBE-D3": -1.58, "HSE06-D3": -1.84, "ωB97M-V": -1.78}, {"member": "PH3", "note": "0.7 per nm²; P bonded to the surface's Al at 2.47 Å; in r²SCAN+rVV10 its class is unchecked against measurements; in RPA+rSE its class is unchecked against measurements", "RPA+rSE": -0.95, "RPA": -0.82, "r²SCAN+rVV10": -0.96, "rev-vdW-DF2": -0.87, "RPBE-D3": -0.86, "HSE06-D3": -1.07, "ωB97M-V": -0.89}], "agreement": {"margin": 0.05, "all methods": {"on_each_member's_sign": {"agree": 2, "disagree": 0}, "on_each_pair's_order": {"agree": 1, "disagree": 0}}, "RPA against RPA+rSE": {"on_each_member's_sign": {"agree": 2, "disagree": 0}, "on_each_pair's_order": {"agree": 1, "disagree": 0}, "mean_difference": 0.095, "mean_absolute_difference_as_percent_of_the_mean_size": 7.0, "mean_absolute_difference_in_changes_between_members_as_percent_of_their_mean_size": 8.5}, "r²SCAN+rVV10 against RPA+rSE": {"on_each_member's_sign": {"agree": 2, "disagree": 0}, "on_each_pair's_order": {"agree": 1, "disagree": 0}, "mean_difference": -0.035, "mean_absolute_difference_as_percent_of_the_mean_size": 2.6, "mean_absolute_difference_in_changes_between_members_as_percent_of_their_mean_size": 6.1}, "rev-vdW-DF2 against RPA+rSE": {"on_each_member's_sign": {"agree": 2, "disagree": 0}, "on_each_pair's_order": {"agree": 1, "disagree": 0}, "mean_difference": 0.085, "mean_absolute_difference_as_percent_of_the_mean_size": 6.3, "mean_absolute_difference_in_changes_between_members_as_percent_of_their_mean_size": 1.2}, "RPBE-D3 against RPA+rSE": {"on_each_member's_sign": {"agree": 2, "disagree": 0}, "on_each_pair's_order": {"agree": 1, "disagree": 0}, "mean_difference": 0.14, "mean_absolute_difference_as_percent_of_the_mean_size": 10.3, "mean_absolute_difference_in_changes_between_members_as_percent_of_their_mean_size": 12.2}, "HSE06-D3 against RPA+rSE": {"on_each_member's_sign": {"agree": 2, "disagree": 0}, "on_each_pair's_order": {"agree": 1, "disagree": 0}, "mean_difference": -0.095, "mean_absolute_difference_as_percent_of_the_mean_size": 7.0, "mean_absolute_difference_in_changes_between_members_as_percent_of_their_mean_size": 6.1}, "ωB97M-V against RPA+rSE": {"on_each_member's_sign": {"agree": 2, "disagree": 0}, "on_each_pair's_order": {"agree": 1, "disagree": 0}, "mean_difference": 0.025, "mean_absolute_difference_as_percent_of_the_mean_size": 2.6, "mean_absolute_difference_in_changes_between_members_as_percent_of_their_mean_size": 8.5}}}]}